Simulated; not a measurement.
{"formula": "La2PuN4", "space_group": "Pbam", "property": "Bader charges", "method": {"name": "r²SCAN, with Bader's analysis of the density", "program": "our DFT code", "known_error": "In our tests on over 100 crystals, our DFT code's and VASP's mean charges of an element differed by 0.01 e in the median, and by about 0.3 e at most, in perchlorates, where our DFT code's match a calculation with all the electrons."}, "notes": ["Sites are numbered by element in the order of the structure's list, and are given only where an element's atoms differ by 0.05 e or more.", "A Bader charge is not an oxidation state: in a salt it's usually smaller, and in an alloy it also counts how the atoms share the space.", "Our own script averages the atoms' charges, and gives any maximum of the density on a bond between two like atoms of a non-metal or metalloid to those atoms.", "The values leave out spin–orbit coupling.", "The remaining notes are on the crystal's structure and ground state.", "A partly filled 5f shell has several states in r²SCAN, and a calculation can end in one that is up to 0.1 eV per atom above the lowest, with another gap and another ranking of the magnetic orders.", "r²SCAN puts the filled 5f levels of plutonium too high and the empty ones too low, so the real gap may be much wider than r²SCAN's.", "r²SCAN can choose the wrong magnetic order, or give one to a crystal that really has none."], "caution": "The crystal's structure or ground state is in some doubt; see the notes after the results.", "structure": {"cell": {"a": 6.137, "b": 10.038, "c": 3.64}, "sites": [["La", "4g", 0.0695, 0.3244, 0], ["Pu", "2b", 0, 0, 0.5], ["N", "4g", 0.2275, 0.0474, 0], ["N", "4h", 0.1289, 0.8205, 0.5]], "relaxed_in": "r²SCAN", "starting_structure": "a calculated one from the Alexandria database"}, "values": {"mean_charges_e": {"La": 1.88, "Pu": 2.19, "N": -1.49}, "charges_of_unlike_sites_e": {"N1": -1.53, "N2": -1.44}, "mean_basin_volumes_Å3": {"La": 19.2, "Pu": 15.3, "N": 14.6}}, "ground_state": {"method": "r²SCAN", "program": "our DFT code", "energy_above_hull_meV_per_atom": 0, "magnetic_order": "antiferromagnetic"}, "notes_on_the_results": {"notes": ["The remaining notes are on the crystal's structure and ground state.", "The ground state's moments on plutonium are the spins alone, without the orbital moments that spin–orbit coupling brings. The real moments on plutonium, and their order, may be quite different, or they may vanish."]}, "run_times": {"this_property": ["Our DFT code, r²SCAN single point with Bader charges (28 atoms, 80 k-points, spin-polarised): 56 s on 16 vCPUs (AMD EPYC)."]}}